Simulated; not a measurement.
{"formula": "Dy3CuSnS7", "space_group": "P6_3", "property": "electronic permittivity and Born charges", "method": {"name": "HSE06 perturbation theory, with the ions held, on the structure from r²SCAN", "program": "our DFT code", "known_error": "In our tests of HSE06 on 19 crystals without moments, the electronic permittivity was typically 2% from the measured one, and at worst 35% too low, but no tested crystal had 4f in the core."}, "notes": ["The indices and the reflectance, at normal incidence, hold well below the gap and above the vibrations, and the polarisability is by Clausius and Mossotti's relation. A single permittivity is a mean over directions, and the single index and the reflectance follow from the mean electronic permittivity. The principal indices are listed lowest first, and the birefringence is their spread.", "Tensors have x along a and y in the plane of a and b, and a Born tensor is that of the atom at its site's listed position, with a row for each direction of the field. An element's sites are numbered in the structure's order.", "The structure's stability wasn't tested in HSE06.", "The values leave out spin–orbit coupling.", "The remaining notes are on the crystal's structure and ground state.", "Dy is calculated as trivalent, with its 4f electrons held in the core, so their moment and levels are left out. Its PAW file is pslibrary's, regenerated with an added f projector that was set by agreement with VASP.", "r²SCAN puts Cu's and Ag's filled d levels too high, so such a compound's gap is typically 0.6 to 1.1 eV too narrow, and can close.", "The ground state's values with spin–orbit coupling are our DFT code's without it, plus the changes that VASP finds in r²SCAN, since our DFT code can't add it with our PAW files that hold 4f electrons in the core."], "caution": "Some of these results are doubtful; see the notes after them.", "structure": {"cell": {"a": 9.712, "c": 6.245}, "sites": [["Dy", "6c", 0.1532, 0.3602, 0], ["Cu", "2a", 0, 0, 0.1158], ["Sn", "2b", "1/3", "2/3", 0.4348], ["S", "2b", "1/3", "2/3", 0.8162], ["S", "6c", 0.0825, 0.5607, 0.2544], ["S", "6c", 0.1165, 0.2613, 0.5823]], "relaxed_in": "r²SCAN", "starting_structure": "a calculated one from the Materials Project"}, "values": {"electronic_permittivity": 6.69, "refractive_index": 2.59, "principal_refractive_indices": [2.58, 2.59, 2.59], "birefringence": 0.01, "reflectance_below_the_gap": 0.196, "electronic_polarisability_Å3_per_formula_unit": 39.9, "electronic_permittivity_tensor": [[6.71, 0, 0], [0, 6.71, 0], [0, 0, 6.66]], "born_charges_e": [{"site": "Dy", "mean": 4.03, "tensor": [[3.52, -0.08, 0.2], [0.03, 4.79, 0.37], [0.09, -0.23, 3.76]]}, {"site": "Cu", "mean": 0.31, "tensor": [[0.34, -0.03, 0], [0.03, 0.34, 0], [0, 0, 0.24]]}, {"site": "Sn", "mean": 3.38, "tensor": [[3.28, 0.1, 0], [-0.1, 3.28, 0], [0, 0, 3.58]]}, {"site": "S1", "mean": -2.23, "tensor": [[-2.12, -0.05, 0], [0.05, -2.12, 0], [0, 0, -2.46]]}, {"site": "S2", "mean": -2.21, "tensor": [[-2.38, 0.16, 0.11], [0.18, -2.27, -0.09], [0.41, -0.01, -1.98]]}, {"site": "S3", "mean": -2.3, "tensor": [[-2.89, -0.03, 0.11], [-0.15, -1.77, -0.34], [0.1, -0.22, -2.24]]}]}, "ground_state": {"method": "r²SCAN", "program": "our DFT code", "energy_above_hull_meV_per_atom": 11, "magnetic_order_without_4f_moments": "none"}, "notes_on_the_results": {"notes": ["The field's k-mesh was a little too coarse. So HSE06's response is corrected by two thirds of the change that r²SCAN shows from that mesh to a converged one, since HSE06's electronic permittivity changed by about that share in our tests. Uncorrected, the mean electronic permittivity is 6.56."]}, "run_times": {"this_property": ["Our DFT code, HSE06 single point (24 atoms, 12 k-points): 63 s on 16 vCPUs (Intel Xeon).", "Our DFT code, HSE06 DFPT permittivity and Born charges with their ground state (24 atoms, 12 k-points): 13 min on 32 vCPUs (Intel Xeon).", "Our DFT code, r²SCAN DFPT permittivity and Born charges with their ground state, 2 runs (24 atoms): 2.0 min (12 k-points) and 10 min (45 k-points, 288-point k-mesh for the field's response in a reduced basis) on 16 vCPUs (Intel Xeon).", "Together these used 11 vCPU-hours."]}}